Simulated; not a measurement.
{"film": "borophosphosilicate glass with three B and two P to 14 Si", "gas": "N₂", "method": "Plane-wave PAW DFT in VASP 6.6.1, at Γ, in fixed periodic cells with one neutral molecule or atom of the gas. The learned potential PET-MAD-S 1.6, with D3, proposed the sites and paths, and chose the optimiser's steps. Any structure here was then relaxed on r²SCAN+rVV10's own forces, with a cutoff of 400 eV and VASP's standard PAW datasets for most non-metals. Those settings also gave the vibrations, and leave multiple bonds such as N₂'s about 1% too long. Energies are single points at those structures, with more accurate datasets and a cutoff of 600 eV, in r²SCAN+rVV10, rev-vdW-DF2, PBE0-D3(BJ) and r²SCAN. The last lacks long-range dispersion, and any of them may prefer another site or path than the first's. Spin is assumed to be absent. Energies have no zero-point or thermal term, unless they say so.", "cells": "The film is modelled by 5 periodic cells, with no surface, which were chosen from 12 for a low energy and a wide gap. Each was built from chosen groups, with no dangling bond, by Wooten, Winer and Weaire's bond switching on our own rough springs, at a chosen 2.18 g/cm³, so its chemistry is assumed, and a deposited film has more defects. The learned potential PET-MAD-S 1.6 then relaxed each, with or without a brief anneal, and kept whichever of 40 or more local disturbances lowered it, and r²SCAN+rVV10 relaxed it to zero stress. This case tried 5 of them, with their atoms relaxed again in VASP.", "check_against_measurements": "This case has no verdict of its own. r²SCAN+rVV10's medians, with zero-point energy, were compared with measurements by marks that were set beforehand. For He, Ne, H₂, O₂, Ar and N₂ in plain, melt-quenched amorphous SiO₂ they're 0.07 eV from silica glass's heats of solution on average, and five bind too strongly. That passes the mark of 0.1 eV, but is 64% of their mean size, so it shows little more than that they're small. SiO₂ of ordinary density that was built by bond switching does the same.", "known_errors": "These are in r²SCAN+rVV10, with percentages of the values' mean size. A case's cells scatter by 0.12 eV (33%) on average, as a standard deviation, so a median of five is itself rough. In cells of 22 films, nearly all of light elements, eight k-points, relaxing at the final settings, or single points in a second code (our DFT code) each moved the value by at most 0.006 eV (under 2%) on average, as did eight copies of the cell with one molecule, in the learned potential. A harder search from another seed found a site more than 0.05 eV lower in 1 of 30 cells, by 0.38 eV (57% of that one).", "film_alone": {"atoms_in_a_cell": {"Si": 28, "B": 6, "P": 4, "O": 75}, "density_g_per_cm3": 2.26, "median_gap_at_Γ_eV": {"r²SCAN+rVV10": 5.76, "rev-vdW-DF2": 5.02, "PBE0-D3(BJ)": 7.77, "r²SCAN": 5.89}}, "definitions": "A cell's energy of solution is that of moving one molecule or atom from the vacuum to the lowest site found in that cell, and is negative where it binds. The gas has to stay whole, with no new covalent bond, though it may bind to a metal's ion, and H₂O, NH₃, HF and H₂ to any cation. The potential relaxed it from dozens of starts in each cell, and r²SCAN+rVV10 from the lowest few of those. A real film also has rare sites that cells so small lack, which could hold the first of a gas more tightly. The gas's vibrations are harmonic, with the film held. One whose force constant is negative or under 0.05 eV/Å² is listed as soft, and is raised to that wherever it's used. The film's strain energy is that of its atoms as they stand, with the gas taken away, minus the relaxed film's. Two of the film's atoms count as bonded up to 0.33 Å beyond their covalent radii's sum, but not a metal to a metal, Si or Ge, nor two cations that only share an edge. A bond is listed as broken or made only if their distance also changes by more than 0.5 Å.", "cells_with_a_value": 5, "free_gas_in_r²SCAN+rVV10": {"bonds_Å": [1.111], "wavenumbers_per_cm": [2500]}, "median_energy_of_solution_eV": {"r²SCAN+rVV10": -0.27, "rev-vdW-DF2": -0.2, "PBE0-D3(BJ)": -0.21, "r²SCAN": 0.0}, "methods_with_dispersion_agree": {"on_the_sign": true, "spread_eV": 0.07, "as_a_percent_of_r²SCAN+rVV10's": 26}, "r²SCAN+rVV10's_median_with_the_gas's_zero-point_energy_eV": -0.24, "by_cell": {"cell 1": {"energy_above_the_free_gas_eV": {"r²SCAN+rVV10": -0.19, "rev-vdW-DF2": -0.16, "PBE0-D3(BJ)": -0.16, "r²SCAN": 0.05}, "r²SCAN+rVV10": {"zero-point_energy_above_the_free_gas's_eV": 0.03, "gas's_wavenumbers_per_cm": [60, 70, 100, 110, 150, 2500], "gas's_bonds_Å": [1.112], "nearest_contacts_Å": "N···O 2.91, N···O 2.95, N···O 2.99, N···O 3.01, N···O 3.09, N···O 3.10", "gas's_Bader_charge": 0.0, "from_its_centre_to_the_untouched_film's_nearest_atom_Å": 2.82, "film's_largest_move_Å": "O 1.08", "film's_strain_energy_eV": 0.05, "part_of_that_which_stays_once_the_film_is_relaxed_without_the_gas_eV": 0.04, "film's_bonds_changed": "none", "gas's_atoms_from_its_centre_Å": "N 0.24 -0.50 -0.08; N -0.24 0.50 0.08", "film's_atoms_within_4_Å_of_that_centre": "O -2.97 -0.49 0.03; O 1.82 1.94 -1.46; O 2.39 1.62 0.98; O -0.52 0.38 3.08; O -1.79 -1.13 -2.33; P 2.27 2.60 -0.25; O 2.13 -2.92 -0.34; Si -3.19 -0.94 -1.53; O -2.87 0.92 2.08; O 2.04 0.03 3.09; P -3.34 -0.50 1.56; O 0.19 -0.06 -3.73; O -2.64 2.29 -1.73; Si 0.68 -0.35 3.88; O -0.05 -3.97 0.18; O -2.79 -1.60 2.35; Si -1.84 1.25 3.32"}}, "cell 2": {"energy_above_the_free_gas_eV": {"r²SCAN+rVV10": -0.29, "rev-vdW-DF2": -0.27, "PBE0-D3(BJ)": -0.27, "r²SCAN": -0.06}, "r²SCAN+rVV10": {"zero-point_energy_above_the_free_gas's_eV": 0.03, "gas's_wavenumbers_per_cm": [40, 40, 80, 120, 140, 2490], "gas's_bonds_Å": [1.112], "nearest_contacts_Å": "N···O 2.96, N···B 3.02, N···O 3.02, N···O 3.08, N···O 3.11, N···O 3.31", "gas's_Bader_charge": 0.0, "from_its_centre_to_the_untouched_film's_nearest_atom_Å": 3.13, "film's_largest_move_Å": "O 0.06", "film's_strain_energy_eV": 0.0, "film's_bonds_changed": "none", "gas's_atoms_from_its_centre_Å": "N 0.41 0.37 0.02; N -0.41 -0.37 -0.02", "film's_atoms_within_4_Å_of_that_centre": "O -0.57 -1.84 2.54; O -0.22 -0.86 -3.09; O 0.17 2.02 -2.50; O 2.75 -1.22 1.24; B 1.50 2.14 -2.17; O -0.84 3.39 -0.46; O -2.51 0.48 -2.54; O 1.70 -2.41 -2.24; O 2.43 1.23 -2.58; B 0.04 -1.24 3.59; Si -0.84 3.23 -2.06; O -0.44 3.28 2.11; O 3.84 -0.15 -0.86; O -1.15 -3.70 0.85; O 1.40 -1.10 3.54; Si -1.71 -2.89 2.16; Si -1.68 -0.44 -3.60"}}, "cell 3": {"energy_above_the_free_gas_eV": {"r²SCAN+rVV10": -0.27, "rev-vdW-DF2": -0.18, "PBE0-D3(BJ)": -0.21, "r²SCAN": 0.0}, "r²SCAN+rVV10": {"zero-point_energy_above_the_free_gas's_eV": 0.04, "gas's_wavenumbers_per_cm": [70, 110, 120, 140, 150, 2500], "gas's_bonds_Å": [1.112], "nearest_contacts_Å": "N···O 2.91, N···O 2.96, N···O 3.03, N···O 3.08, N···O 3.10, N···O 3.10", "gas's_Bader_charge": -0.01, "from_its_centre_to_the_untouched_film's_nearest_atom_Å": 3.05, "film's_largest_move_Å": "O 0.06", "film's_strain_energy_eV": 0.01, "film's_bonds_changed": "none", "gas's_atoms_from_its_centre_Å": "N 0.48 0.27 0.05; N -0.48 -0.27 -0.05", "film's_atoms_within_4_Å_of_that_centre": "O -0.55 -0.16 3.04; O -1.80 2.56 -0.31; O 2.06 -2.22 0.94; O -0.70 -2.23 -2.20; O 0.04 2.29 2.27; O 2.59 -0.55 -1.84; O 0.13 2.44 -2.13; Si -0.52 3.32 -0.94; O -2.42 -1.71 1.97; O -2.85 -0.72 -2.05; O 0.07 -3.59 -0.06; O -0.07 -2.68 2.43; Si -1.15 -1.64 3.03; O -3.60 -0.14 0.48; Si 0.90 -3.28 1.29; O 0.66 3.59 0.12; O 2.55 2.23 1.45; Si 1.21 3.13 1.56; O 3.29 1.54 -0.99; Si -0.16 1.32 3.55; Si 0.21 -3.44 -1.66; O 3.74 -0.15 0.96; Si 3.14 -1.40 1.80; B 3.34 0.58 -1.96; Si 3.63 1.41 0.59; O 2.40 -0.79 3.09"}}, "cell 4": {"energy_above_the_free_gas_eV": {"r²SCAN+rVV10": -0.25, "rev-vdW-DF2": -0.2, "PBE0-D3(BJ)": -0.2, "r²SCAN": 0.0}, "r²SCAN+rVV10": {"zero-point_energy_above_the_free_gas's_eV": 0.03, "gas's_wavenumbers_per_cm": [50, 80, 100, 150, 150, 2490], "gas's_bonds_Å": [1.112], "nearest_contacts_Å": "N···O 2.84, N···O 2.96, N···O 3.02, N···O 3.07, N···O 3.07, N···O 3.22", "gas's_Bader_charge": -0.01, "from_its_centre_to_the_untouched_film's_nearest_atom_Å": 2.88, "film's_largest_move_Å": "O 0.11", "film's_strain_energy_eV": 0.02, "film's_bonds_changed": "none", "gas's_atoms_from_its_centre_Å": "N -0.43 0.29 0.19; N 0.43 -0.29 -0.19", "film's_atoms_within_4_Å_of_that_centre": "O 0.75 2.83 -0.27; O -0.64 -2.55 1.39; O -2.52 -1.83 -0.33; O -2.09 -0.16 -2.35; O 2.95 1.40 -0.65; O 1.27 -1.46 2.76; O 3.06 0.15 1.61; O -0.36 -2.32 -2.67; Si 2.20 -0.17 2.91; Si -2.03 -2.96 0.70; O 1.95 -2.73 -1.70; Si 2.32 2.88 -0.70; Si -3.08 -1.28 -1.75; Si 3.76 0.27 0.17; O 1.28 1.04 3.39; O -1.32 0.44 3.52; Si 0.28 -2.72 2.69; O 3.70 -1.13 -0.64"}}, "cell 5": {"energy_above_the_free_gas_eV": {"r²SCAN+rVV10": -0.27, "rev-vdW-DF2": -0.22, "PBE0-D3(BJ)": -0.23, "r²SCAN": -0.03}, "r²SCAN+rVV10": {"zero-point_energy_above_the_free_gas's_eV": 0.03, "gas's_wavenumbers_per_cm": [50, 70, 90, 140, 140, 2490], "gas's_bonds_Å": [1.112], "nearest_contacts_Å": "N···O 3.03, N···O 3.04, N···B 3.06, N···O 3.07, N···O 3.10, N···O 3.16", "gas's_Bader_charge": -0.01, "from_its_centre_to_the_untouched_film's_nearest_atom_Å": 3.06, "film's_largest_move_Å": "O 0.09", "film's_strain_energy_eV": 0.01, "film's_bonds_changed": "none", "gas's_atoms_from_its_centre_Å": "N -0.27 0.39 0.29; N 0.27 -0.39 -0.29", "film's_atoms_within_4_Å_of_that_centre": "O 1.87 1.66 -1.88; O -2.27 -2.18 0.73; O -3.25 -0.30 -0.47; B 2.59 0.52 -2.05; O -0.27 -1.03 3.20; O -1.99 -2.04 -1.84; O 3.27 -0.03 -0.97; O 2.68 -2.06 0.62; O -0.23 3.14 -1.36; P -2.85 -1.80 -0.70; O -2.23 0.65 2.59; Si 0.60 2.42 -2.54; O -0.37 1.38 -3.29; O 0.56 3.41 1.12; O 1.13 2.20 3.01; Si 3.51 -1.62 -0.72"}}}, "run_times": ["r²SCAN+rVV10 relaxation and vibrations of the free gas, in VASP (2 atoms): 443 s on 16 vCPUs (Intel Xeon).", "single points in r²SCAN+rVV10, then rev-vdW-DF2, then r²SCAN, then PBE0-D3(BJ), in VASP, 16 runs (2 to 115 atoms): 156 to 2,119 s each on 16 vCPUs (AMD EPYC, Intel Xeon).", "r²SCAN+rVV10 relaxation of the film alone, in VASP, 12 runs (113 atoms): 315 to 996 s each on 16 vCPUs (AMD EPYC, Intel Xeon).", "the search for sites and paths with the learned potential PET-MAD-S 1.6, 5 runs (115 atoms): 2,130 to 5,601 s each on 16 vCPUs (AMD EPYC, Intel Xeon).", "r²SCAN+rVV10 relaxation of the gas at a site, in VASP, 17 runs (115 atoms): 264 to 1,949 s each on 16 vCPUs (AMD EPYC, Intel Xeon).", "r²SCAN+rVV10 search for the saddle at a top, in VASP, 8 runs (115 atoms): 519 to 1,145 s each on 16 vCPUs (AMD EPYC, Intel Xeon).", "r²SCAN+rVV10 relaxations from both sides of the highest top, in VASP, 5 runs (115 atoms): 1,370 to 3,045 s each on 16 vCPUs (AMD EPYC, Intel Xeon).", "single points in r²SCAN+rVV10, in VASP, 10 runs (113 atoms): 217 to 569 s each on 16 vCPUs (AMD EPYC, Intel Xeon).", "r²SCAN+rVV10 vibrations of the gas in the held film, in VASP, 10 runs (115 atoms): 742 to 1,122 s each on 16 vCPUs (AMD EPYC, Intel Xeon)."]}